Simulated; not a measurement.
{"formula": "Mn4CrF10", "space_group": "R-3m", "property": "Bader charges", "method": {"name": "r²SCAN+U (U = 1.7 eV on Mn and 1 eV on Cr), with Bader's analysis of the density", "program": "our DFT code", "known_error": "In our tests on over 100 crystals, our DFT code's and VASP's mean charges of an element differed by 0.01 e in the median, and by about 0.3 e at most, in perchlorates, where our DFT code's match a calculation with all the electrons."}, "notes": ["A Bader charge is not an oxidation state: in a salt it's usually smaller, and in an alloy it also counts how the atoms share the space.", "Our own script averages the atoms' charges, and gives any maximum of the density on a bond between two like atoms of a non-metal or metalloid to those atoms.", "The remaining notes are on the crystal's structure and ground state.", "In our tests on five chlorides and bromides, the gap in r²SCAN with a U was up to 1.5 eV too narrow. We have tested no fluoride, whose gap may be several eV too narrow.", "r²SCAN+U can choose the wrong magnetic order, or give one to a crystal that really has none."], "caution": "The crystal's structure or ground state is in some doubt; see the notes after the results.", "values": {"mean_charges_e": {"Mn": 1.67, "Cr": 1.64, "F": -0.83}, "mean_basin_volumes_Å3": {"Mn": 9.9, "Cr": 9.8, "F": 12.4}}, "structure": {"cell": {"a": 3.746, "c": 42.846}, "sites": [["Mn", "6c", 0, 0, 0.2004], ["Mn", "6c", 0, 0, 0.3987], ["Cr", "3a", 0, 0, 0], ["F", "6c", 0, 0, 0.0479], ["F", "6c", 0, 0, 0.1495], ["F", "6c", 0, 0, 0.2514], ["F", "6c", 0, 0, 0.3496], ["F", "6c", 0, 0, 0.4496]], "relaxed_in": "r²SCAN+U (U = 1.7 eV on Mn and 1 eV on Cr)", "starting_structure": "a calculated one from the Alexandria database"}, "ground_state": {"method": "r²SCAN+U", "program": "our DFT code", "energy_above_hull_meV_per_atom": 62, "magnetic_order": "antiferromagnetic"}, "notes_on_the_results": {"notes": ["The remaining notes are on the crystal's structure and ground state.", "The lowest calculated mixture of competing phases rests on the fitted energy of Cr, with which that metal's compounds are usually off by 0.1 eV for each of its atoms, and seldom by over 0.3. Alloys and other metal-rich compounds of Cr are left out in r²SCAN+U, and one of them might lower the mixture.", "In its magnetic order, a distortion strains the crystal by up to 0.5% and shifts atoms by up to 0.01 Å, which is averaged out in the structure that is given."]}, "run_times": {"this_property": ["Our DFT code, r²SCAN+U single point with Bader charges (30 atoms, 196 k-points, spin-polarised): 63 s on 16 vCPUs (AMD EPYC)."]}}